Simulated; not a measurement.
{"formula": "CdF2", "space_group": "Fm-3m", "property": "the volume at which its energy is least, and the bulk modulus", "method": {"name": "AFQMC on the volume, starting from the crystal as relaxed in r²SCAN", "program": "Our DFT code; VASP 6.6.1", "by_quantity": ["bulk modulus: AFQMC, under hydrostatic pressure; in a supercell of 6 atoms, carried to the infinite crystal by the RPA", "volume: AFQMC; in a supercell of 6 atoms, carried to the infinite crystal by the RPA"], "in_general": "Auxiliary-field quantum Monte Carlo (AFQMC), without a constraint, in a supercell of up to 168 electrons, carried to the infinite crystal by Hartree–Fock and the random-phase approximation (RPA). It takes three volumes, without vibrations. For twelve simple crystals its volumes lay 0.9% above the measurements in Goldzak et al. (2022) on average, and r²SCAN's 1.2%. Its bulk moduli missed by 2% (at most 8%), and r²SCAN's by 3%. Our DFT code does the random walk, with harder atomic datasets than a ground state's, at their own cutoff. VASP gives Hartree–Fock and the RPA. Our own scripts choose the supercells, extrapolate in the basis and the k-mesh, and add the parts.", "caveats": ["Our DFT code calculated the energy by auxiliary-field quantum Monte Carlo (AFQMC) at 11.80, 13.04 and 14.41 Å³ per atom, in a supercell of 6 atoms at one k-point, with a basis made from PBEsol's orbitals. VASP carried it to the infinite crystal by the random-phase approximation (RPA) on Hartree–Fock orbitals.", "The errors are judged from the walk's noise, and from our tests on other crystals against measurements and in larger supercells."]}, "notes": ["Our DFT code calculated the energy by auxiliary-field quantum Monte Carlo (AFQMC) at 11.80, 13.04 and 14.41 Å³ per atom, in a supercell of 6 atoms at one k-point, with a basis made from PBEsol's orbitals. VASP carried it to the infinite crystal by the random-phase approximation (RPA) on Hartree–Fock orbitals.", "The errors are judged from the walk's noise, and from our tests on other crystals against measurements and in larger supercells. The curve's shape is r²SCAN's: the volume takes only its slope from AFQMC, and the bulk modulus its curvature too."], "structure": {"cell": {"a": 5.388}, "sites": [["Cd", "4a", 0, 0, 0], ["F", "8c", 0.25, 0.25, 0.25]], "relaxed_in": "r²SCAN", "starting_structure": "a measured one from the Crystallography Open Database"}, "values": {"volume_by_AFQMC_in_Å³_per_atom": 12.95, "correction_by_AFQMC_to_the_volume_in_%": -0.7, "bulk_modulus_by_AFQMC_in_GPa": 119}, "notes_on_the_results": {"notes": ["Volume by AFQMC: 12.95 ± 0.18 Å³ per atom, with the atoms at rest, which is 0.7% smaller than r²SCAN's 13.04. That makes a = 5.376 ± 0.024 Å. The difference is no more than the error, so it doesn't settle which volume is the larger.", "Bulk modulus by AFQMC: 119 ± 10 GPa, at that volume. On the same path r²SCAN gives 113 GPa, at its own volume.", "From the smallest volume to the largest, AFQMC's energy changes by 4 meV per atom, and r²SCAN's by −9. Of AFQMC's, Hartree–Fock gives −76, the RPA's correlation 90 and the walk −10.", "Found in the same way, and set against r²SCAN's, the volume with Hartree–Fock alone is about 4% larger, and with the RPA on Hartree–Fock orbitals it is about 1% smaller."], "on_the_method": {"uncertainty_of_the_calculation": {"bulk modulus": "10 GPa", "volume": "0.18 Å³ per atom"}}}, "run_times": {"this_calculation": ["Our DFT code, PBEsol ground state (3 atoms, 80 k-points): 1 s on 4 vCPUs (Intel Xeon).", "Our DFT code, r²SCAN relaxation in a fixed cell, 3 runs (3 atoms, 1,024 k-points, 1 step): 2 to 6 s each on 4 vCPUs (Intel Xeon), summing to 10 s.", "Our DFT code, free-projection AFQMC energy with its PBEsol orbitals, 3 runs (6 atoms, 1 k-point, 52 correlated electrons, 169 orbitals): from 3.4 min (statistical error of 1.2 meV per atom) to 6.2 min (statistical error of 1.4 meV per atom) on 32 vCPUs (Intel Xeon), summing to 13 min."]}}